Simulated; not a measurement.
{"formula": "ZrF4·3H2O", "space_group": "P2_1/c", "property": "orbital make-up of the electronic states", "method": {"name": "r²SCAN+rVV10, with Löwdin's projections of the states", "program": "our DFT code", "known_error": "In our tests on 61 crystals, our DFT code and VASP agreed within 0.05 eV on a centre and 1 point on a share nine times in ten, but another choice of orbitals often changes a share by 10 to 60% of itself, and typically moves a centre by 0.1 eV, or by 0.3 for an early metal's d and 0.7 for a metal's p."}, "notes": ["Our DFT code projects the states on free atoms' orbitals, made orthogonal by Löwdin's method, and our own script averages over energy, so counts and shares are approximate.", "A shell's centre is the mean energy of the middle 80% of its filled states, over all its element's atoms, and its marks are the means around their 10% and 90% points. Its count includes its share of the bonds, so a formally empty shell has one too.", "What a shell has below the lowest energy that is counted, as in the 2s bands of N, O and F, is left out, so its count can be short.", "Energies are from the valence-band top, and states are counted down to −12 eV. A shell may have gaps between its marks, so its centre is a mean and needn't be a level. Weight in a distant band can pull a mark far out, and the centre too.", "The shares of the highest filled and the lowest empty state are means over any states that are degenerate with them. Those within 0.3 eV can differ, since a flatter band nearby can outweigh that state.", "The rest of the states lies in shells that aren't named, such as most elements' outer s, or in no orbital, as between the atoms. Most metals' empty p shells aren't projected on, so their neighbours' counts and shares take in part of that weight.", "The remaining notes are on the crystal's structure and ground state.", "The gap in r²SCAN+rVV10 is typically 20 to 30% too narrow, by our tests."], "values": {"filled_shells": {"Zr 4d": {"electrons_per_atom": 1.5, "centre_eV": -3.48, "lower_mark_eV": -4.7, "upper_mark_eV": -1.8}, "O 2p": {"electrons_per_atom": 5.0, "centre_eV": -2.66, "lower_mark_eV": -6.4, "upper_mark_eV": -0.1}, "H 1s": {"electrons_per_atom": 0.3, "centre_eV": -5.72, "lower_mark_eV": -6.5, "upper_mark_eV": -3.2}, "F 2p": {"electrons_per_atom": 5.6, "centre_eV": -2.24, "lower_mark_eV": -4.0, "upper_mark_eV": -1.0}}, "shares_within_0.3_eV_of_the_valence_band_top_percent": {"O 2p": 86, "F 2p": 12, "Zr 4d": 1, "the rest": 1}, "shares_within_0.3_eV_of_the_conduction_band_bottom_percent": {"Zr 4d": 86, "F 2p": 8, "O 2p": 3, "H 1s": 1, "the rest": 3}, "shares_of_the_highest_filled_state_percent": {"O 2p": 92, "F 2p": 7, "the rest": 1}, "shares_of_the_lowest_empty_state_percent": {"Zr 4d": 88, "F 2p": 5, "O 2p": 3, "H 1s": 1, "the rest": 3}}, "structure": {"cell": {"a": 6.767, "b": 10.172, "c": 7.671, "beta": 104.35}, "sites": [["Zr", "4e", 0.2408, 0.0419, 0.4635], ["O", "4e", 0.2632, 0.6321, 0.443], ["O", "4e", 0.2484, 0.6298, 0.7898], ["O", "4e", 0.2916, 0.245, 0.9911], ["H", "4e", 0.1171, 0.6178, 0.3907], ["H", "4e", 0.2322, 0.1951, 0.0754], ["H", "4e", 0.2697, 0.628, 0.6671], ["H", "4e", 0.2832, 0.1898, 0.8839], ["H", "4e", 0.2718, 0.7192, 0.8417], ["H", "4e", 0.3266, 0.5663, 0.3829], ["F", "4e", 0.0646, 0.6079, 0.0467], ["F", "4e", 0.1318, 0.1062, 0.2037], ["F", "4e", 0.2732, 0.087, 0.7281], ["F", "4e", 0.4833, 0.58, 0.1131]], "relaxed_in": "r²SCAN+rVV10", "starting_structure": "a calculated one from the Materials Project"}, "ground_state": {"method": "r²SCAN+rVV10", "program": "our DFT code", "energy_above_hull_meV_per_atom": 0, "magnetic_order": "none"}, "run_times": {"this_property": ["Our DFT code, r²SCAN+rVV10 single point with density of states (56 atoms, 48 k-points, 432-point k-mesh for the density of states): 2.1 min on 16 vCPUs (AMD EPYC)."]}}